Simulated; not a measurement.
{"formula": "ScZrRuZn", "space_group": "F-43m", "property": "Mössbauer parameters", "of": {"nucleus": "99Ru"}, "method": {"name": "r²SCAN", "program": "dft", "known_error": "In our tests its isomer shifts missed 11 measured ones by 0.06 mm/s on average, of a range of 1.9."}, "notes": ["The parameters are for atoms at rest. Velocities are for the γ ray of 89.4 keV.", "The isomer shift is against Ru metal, from the density at the nucleus by a straight line that is fitted to the measured shifts of 11 sites. Four of those are complex ions, which we calculated in salts of our own choice."], "values": {"sites": {"Ru": {"isomer_shift_mm_per_s": 0.14, "quadrupole_coupling_mm_per_s": 0}}}, "structure": {"cell": {"a": 6.555}, "sites": [["Sc", "4a", 0, 0, 0], ["Zr", "4b", 0.5, 0.5, 0.5], ["Ru", "4c", 0.25, 0.25, 0.25], ["Zn", "4d", 0.75, 0.75, 0.75]], "relaxed_in": "r²SCAN", "starting_structure": "a calculated one from the Alexandria database"}, "ground_state": {"method": "r²SCAN", "program": "dft", "energy_above_hull_meV_per_atom": 84, "magnetic_order": "none"}, "notes_on_the_results": {"notes": ["By Löwdin's projections, Ru's d orbitals hold 7.53 electrons. These counts move charge from anions to cations, so they compare only between sites with like neighbours, and to about 0.03 electron."]}, "run_times": {"this_property": ["r²SCAN single point with electric field gradients, 2 runs (4 atoms): 13 s (18×18×18 k-mesh) and 24 s (24×24×24 k-mesh) on 4 vCPUs (AMD EPYC).", "r²SCAN single point (4 atoms, 14×14×14 k-mesh): 10 s on 4 vCPUs (AMD EPYC).", "Together these used 3.1 vCPU-minutes."]}}